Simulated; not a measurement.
{"formula": "Y3Mg3Rh2Zn", "space_group": "P-62m", "property": "plasma frequency and Fermi velocity", "method": {"name": "r²SCAN", "program": "The DFT code and BoltzTraP2 26.3.1", "known_error": "In our tests on 28 metals, its plasma frequencies missed the measured ones by 13% in the median and were mostly too high, most of all in the magnets Fe and FeSn, at 1.7 and 2.6 times the measured."}, "notes": ["BoltzTraP2 interpolated the bands from 629 irreducible k-points. The sums over the Fermi surface are at 300 K, without spin–orbit coupling. The plasma frequency is Drude's, unscreened. All electrons are taken to have one mean free path λ, which isn't calculated. Correlations that make electrons heavier are left out."], "values": {"plasma_frequency_eV": 3.46, "rms_fermi_velocity_1e5_m_per_s": 3.92, "resistivity_times_mean_free_path_1e-16_ohm_m2": 19.3, "lowest_plasma_frequency_eV": 2.72, "highest_plasma_frequency_eV": 4.59, "resistivity_times_mean_free_path_along_best_axis_1e-16_ohm_m2": 11.3, "resistivity_times_mean_free_path_along_worst_axis_1e-16_ohm_m2": 29.9}, "structure": {"cell": {"a": 7.369, "c": 4.041}, "sites": [["Y", "3f", 0.4195, 0, 0], ["Mg", "3g", 0.7516, 0, 0.5], ["Rh", "2d", "1/3", "2/3", 0.5], ["Zn", "1a", 0, 0, 0]], "relaxed_in": "r²SCAN", "starting_structure": "a calculated one from the Open Quantum Materials Database"}, "ground_state": {"method": "r²SCAN", "program": "dft", "energy_above_hull_meV_per_atom": 30, "magnetic_order": "none"}, "notes_on_the_results": {"notes": ["The plasma frequency is 2.72 eV in the ab plane and 4.59 along c, with a root mean square of 3.46. On their own k-mesh, these sums have 0.63 states per eV and atom at the Fermi level.", "The resistivity times λ is 29.9 × 10⁻¹⁶ Ω m² in the ab plane and 11.3 along c, with a harmonic mean of 19.3."]}, "run_times": {"this_property": ["r²SCAN single point with band energies, 2 runs (9 atoms, 270 k-points): 19 s (bands at 56 k-points) and 28 s (bands at 108 k-points) on 4 vCPUs (AMD EPYC).", "r²SCAN single point with band energies, 5 runs (9 atoms, 270 k-points): from 16 s (bands at 252 k-points) to 27 s (bands at 629 k-points) on 16 vCPUs (AMD EPYC), summing to 1.7 min.", "BoltzTraP2, band interpolation and Boltzmann transport, 4 runs (9 atoms, 6 bands): from 5 s (108 irreducible k-points) to 10 s (629 irreducible k-points) on 4 vCPUs (AMD EPYC), summing to 27 s.", "Together these used 32 vCPU-minutes."]}}